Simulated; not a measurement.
{"formula": "AgInS2", "space_group": "I-42d", "property": "Bader charges", "method": {"name": "r²SCAN, with Bader's analysis of the density", "program": "our DFT code", "known_error": "In our tests on over 100 crystals, our DFT code's and VASP's mean charges of an element differed by 0.01 e in the median, and by about 0.3 e at most, in perchlorates, where our DFT code's match a calculation with all the electrons."}, "notes": ["A Bader charge is not an oxidation state: in a salt it's usually smaller, and in an alloy it also counts how the atoms share the space.", "Our own script averages the atoms' charges, and gives any maximum of the density on a bond between two like atoms of a non-metal or metalloid to those atoms.", "The remaining notes are on the crystal's structure and ground state.", "r²SCAN puts Cu's and Ag's filled d levels too high, so such a compound's gap is typically 0.6 to 1.1 eV too narrow, and can close."], "structure": {"cell": {"a": 5.898, "c": 11.327}, "sites": [["Ag", "4a", 0, 0, 0], ["In", "4b", 0, 0, 0.5], ["S", "8d", 0.2619, 0.25, 0.125]], "relaxed_in": "r²SCAN", "starting_structure": "a measured one from the Crystallography Open Database"}, "values": {"mean_charges_e": {"Ag": 0.43, "In": 1.35, "S": -0.89}, "mean_basin_volumes_Å3": {"Ag": 22.8, "In": 19.1, "S": 28.3}}, "ground_state": {"method": "r²SCAN", "program": "our DFT code", "energy_above_hull_meV_per_atom": 0, "magnetic_order": "none"}, "run_times": {"this_property": ["Our DFT code, r²SCAN single point with Bader charges (8 atoms, 200 k-points): 8 s on 4 vCPUs (AMD EPYC)."]}}